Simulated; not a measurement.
{"title": "Further dissociation, on bare Mo(110): first WCl₅ dissociates at its bond to Cl; and in this step the fragment gives Cl to the face", "sort": "further dissociation", "process": "Steps of this sort occur in chemical vapour and atomic layer deposition. These molecules and this surface are one of many combinations that were calculated for comparison, and need not be a working process.", "equation": "WCl₄* → WCl₃* + Cl*", "notation": "A star marks what is bound to the surface.", "surface": "bare Mo(110), carrying the product of WCl₅ → WCl₄* + Cl*. Its W atom is bonded to four Mo of the face's own", "molecules": ["WCl₅, tungsten pentachloride"], "series": [{"series": "on several surfaces: first WCl₅ dissociates at its bond to Cl; and in this step the fragment gives Cl to the face", "what_changes": "the surface", "here": "bare Mo(110)"}, {"series": "on bare Mo(110): first MCl₅ dissociates at its bond to Cl; and in this step the fragment gives Cl to the face", "what_changes": "the central atom M", "here": "W"}, {"series": "on bare Mo(110): WCl₅ loses one Cl after another, the first as it arrives from the gas", "what_changes": "the number of ligands already lost", "here": 1}], "method": {"slab": "The slab was cut from the bulk crystal, with 4 atomic layers. The lowest 2 are held at the bulk's places. The cell has r²SCAN+rVV10's own lattice constants. For this record DFT relaxed all but the 32 held atoms of the slab's 70 (Mo₆₄WCl₅), in a periodic cell of 10.89 by 10.89 Å at 109° (1.12 nm²) that is 22.5 Å high.", "dft": "Plane-wave PAW DFT in our DFT code, with a cutoff of 510 eV (around which the plane waves fade out), a 3×3 mesh of k-points centred on Γ, Gaussian smearing of 0.2 eV and a dipole correction. Structures were converged on r²SCAN+rVV10's own forces, to 0.03 eV/Å unless a doubt says otherwise, by our optimiser, in which a learned potential only chooses the next point. Each energy is then a single point with a search for lower electronic states, magnetic ones included. The values in rev-vdW-DF2 and RPBE are such single points on r²SCAN+rVV10's structures, and not those methods' own minima or saddles. RPBE has no dispersion term, so can put a state that dispersion binds, as it does a large adsorbed molecule, far too high.", "search": "Paths were searched with the potential PET-MAD (PET-MAD-S 1.6, learned from r²SCAN without spin), with D3(BJ) added. From 12 choices of reacting atoms it relaxed 204 poses with the bonds half made, tried to climb from 24 of them to saddles, and drove the bonds from 20 other starts, and found 40 paths, repeats included. The choices were of these sorts: towards a Mo atom bonded to one Cl, ten Mo and one W; towards a Mo atom bonded to ten Mo; towards a Mo atom bonded to one Cl and ten Mo. A second learned potential made 145 further searches for saddles. The path that is given began as the second potential's proposal. 6 of the lowest paths were then tried in DFT. The record gives one that runs downhill from the gas if there is one, and otherwise the lowest, preferring those without side reactions. Each saddle has a negative curvature in DFT, and was followed down on both sides. A lower path, or another reaction altogether, may exist.", "zero_point_terms": "They are harmonic, from the vibrations of 8 atoms at and around the reacting bonds, with all the others held. Each is for r²SCAN+rVV10's own states, and needn't suit a method whose value is between others.", "warnings": "The optimiser's points go through the program's interface for dynamics, which can warn of a trajectory's energy whenever the search jumps to an unrelated structure. A real change of electronic state at a given structure shows against its single point, and is then listed as a doubt."}, "known_errors": ["This sort of step hasn't been checked against measurements. Where 17 of our saddles' energies from the gas were set against experiments, mostly for small molecules on silicon and metals, r²SCAN+rVV10 was off by 0.38 eV on average (70% of their mean size), and too low in 16. On the same structures the error was 0.30 eV (55%) in rev-vdW-DF2, 0.28 eV (51%) in RPBE.", "In 97 random steps of this kind, searched with one potential, a second search with twice the tries found a path more than 0.1 eV lower, or one with no barrier, in 16, where barriers averaged 0.9 eV. Three slower ones hadn't ended, and neither search can find a mechanism that wasn't among its routes.", "On our structures, mostly of non-metals, VASP's single points repeated 133 of r²SCAN+rVV10's barriers to 0.008 eV on average (1% of their mean size), and 159 reaction energies to 0.012 eV (1%). A finer k-mesh moved such values by under 0.01 eV on average (under 1%), and by 0.17 eV at most.", "Energies are electronic ones, extrapolated to no smearing, with no zero-point, thermal or entropy terms and no spin–orbit coupling. They hold for this slab and coverage, and the slab's size wasn't varied for this case."], "doubts": ["Some of these results are doubtful; see the notes after them."], "reacting_bonds": {"site_and_mechanism": "towards a Mo atom bonded to one Cl and ten Mo", "bonds_to_break": ["W65–Cl69"]}, "outcome": "One saddle was found on the path.", "values": [{"quantity": "barrier", "definition": "The energy of the saddle less that of the surface before the step.", "eV": {"r²SCAN+rVV10": 0.17, "rev-vdW-DF2": 0.16, "RPBE": 0.23}, "agreement": "The slab's 2 methods with dispersion span 0.01 eV, or 6% of r²SCAN+rVV10's value.", "zero_point_term_to_add_eV": {"r²SCAN+rVV10": 0.0}}, {"quantity": "reverse barrier, with further reactions", "definition": "The energy of the saddle less that of the path's end. It isn't that of the equation as written, since other bonds have changed too (in the path's end, W65–Cl70 parted).", "eV": {"r²SCAN+rVV10": 0.61, "rev-vdW-DF2": 0.59, "RPBE": 0.63}, "agreement": "The slab's 2 methods with dispersion span 0.02 eV, or 3% of r²SCAN+rVV10's value.", "zero_point_term_to_add_eV": {"r²SCAN+rVV10": -0.01}}, {"quantity": "reaction energy, with further reactions", "definition": "The energy of the path's end less that of the surface before the step. It's negative where the step releases energy. The product is the minimum in which this path ends, and may not be the lowest. It isn't that of the equation as written, since other bonds have changed too (in the path's end, W65–Cl70 parted).", "eV": {"r²SCAN+rVV10": -0.44, "rev-vdW-DF2": -0.43, "RPBE": -0.41}, "agreement": "The slab's 2 methods with dispersion agree on the sign, and span 0.01 eV, or 2% of r²SCAN+rVV10's value. RPBE, without dispersion, has the same sign as r²SCAN+rVV10.", "zero_point_term_to_add_eV": {"r²SCAN+rVV10": 0.0}}, {"quantity": "reaction energy to the lowest product found", "definition": "The same equation's energy, to the lowest product of a separate search over sites and conformers, which a learned potential proposed and DFT relaxed. No path to that product was calculated. This case's series take this value. Its route or site, before it relaxed: towards a Mo atom bonded to ten Mo. In it W65 is bonded to Cl69, Mo57, Mo53, Cl70, Mo56 and Cl68; Cl67 is bonded to Mo51, Mo63 and Mo52.", "eV": {"r²SCAN+rVV10": -0.04, "rev-vdW-DF2": 0.0, "RPBE": 0.13}, "agreement": "The slab's 2 methods with dispersion span 0.04 eV. RPBE, without dispersion, has the opposite sign to r²SCAN+rVV10."}], "rate_constants": {"about": "log₁₀ of rates in s⁻¹ over one saddle at one site, by harmonic transition-state theory. Each takes its method's energies, and r²SCAN+rVV10's quantum vibrations of the atoms that the zero-point terms cover, with those under 50 cm⁻¹ raised to that. The spread is that of the methods with dispersion. It isn't the whole error, since tunnelling, other paths, anharmonic motion and the other atoms' entropy are left out. None is given where a barrier is too low for the theory, or from a molecule that the method binds by under 3kT. They haven't been checked against measurements, and aren't rates of growth or etching.", "tables": [{"of": "From the surface before the step over the saddle.", "rates": [{"celsius": 100, "log10_per_second": {"r²SCAN+rVV10": 10.0, "rev-vdW-DF2": 10.1, "RPBE": 9.2}, "spread_in_decades": 0.1}, {"celsius": 200, "log10_per_second": {"r²SCAN+rVV10": 10.5, "rev-vdW-DF2": 10.5, "RPBE": 9.8}, "spread_in_decades": 0.0}, {"celsius": 300, "log10_per_second": {"r²SCAN+rVV10": 10.8, "rev-vdW-DF2": 10.8, "RPBE": 10.3}, "spread_in_decades": 0.0}, {"celsius": 400, "log10_per_second": {"r²SCAN+rVV10": 11.0, "rev-vdW-DF2": 11.0, "RPBE": 10.5}, "spread_in_decades": 0.0}]}]}, "states": {"about": "All of these are r²SCAN+rVV10's, unless a key names another method. An atom's number is its place in the cell, and a bonded neighbour is any atom within about 1.3 times the sum of the covalent radii, which at a saddle can be a mere contact. Energies count from the surface before the step, with any arriving gas far away. An imaginary wavenumber is from DFT's curvature along a direction that the optimiser's model gave, so its size is a lower limit. A d band's centre is taken from 10 eV below the Fermi level to 5 eV above. The dipole is the whole cell's, and is positive where its positive end is on top.", "in_order": [{"state": "the surface before the step", "is": "a minimum", "energy_eV": 0.0, "lengths_Å": {"W65–Cl69": 2.57}, "bonded_neighbours_Å": {"W65": "Cl68 2.39, Cl67 2.40, Cl70 2.54, Cl69 2.57, Mo53 2.46, Mo56 2.49, Mo57 3.16, Mo52 3.31", "Cl69": "Mo56 2.53, Mo55 2.79, Mo60 2.87, W65 2.57"}, "bader_charges_e": {"W65": 0.95, "Cl69": -0.63}, "work_function_eV": 4.49, "d_band_centres_from_the_fermi_level_eV": {"W65": -0.47}, "dipole_e_Å": 0.2}, {"state": "the path's start", "is": "a minimum", "energy_eV": 0.0, "lengths_Å": {"W65–Cl69": 2.56}}, {"state": "the saddle", "is": "a saddle", "energy_eV": 0.17, "lengths_Å": {"W65–Cl69": 3.1}, "imaginary_wavenumber_per_cm": 24, "bonded_neighbours_Å": {"W65": "Cl67 2.38, Cl68 2.38, Mo56 2.39, Mo53 2.40, Mo57 3.14, Mo52 3.20", "Cl69": "Mo55 2.53, Mo56 2.62, Mo60 2.62"}, "bader_charges_e": {"W65": 0.73, "Cl69": -0.64}, "work_function_eV": 4.44, "dipole_e_Å": 0.23, "other_bonds_since_the_reactants": "Mo49–Cl70 formed, and W65–Cl70 parted"}, {"state": "the path's end", "is": "a minimum", "energy_eV": -0.44, "lengths_Å": {"W65–Cl69": 3.97}, "bonded_neighbours_Å": {"W65": "Mo56 2.36, Mo53 2.47, Mo57 3.08, Mo52 3.22, Cl67 2.36, Cl68 2.38", "Cl69": "Mo59 2.45, Mo55 2.59, Mo60 2.66"}, "bader_charges_e": {"W65": 0.63, "Cl69": -0.64}, "work_function_eV": 4.46, "dipole_e_Å": 0.21, "other_bonds_since_the_reactants": "Mo49–Cl70 and Mo59–Cl69 formed, and Mo56–Cl69 and W65–Cl70 parted"}]}, "structures": {"about": "Positions in Å of the reacting groups and the atoms that hold them, with the vacuum along +z. The slab is periodic in its plane, so two bonded atoms may be printed a cell apart. The minima and saddles are r²SCAN+rVV10's.", "the path's start": "Mo55 8.21 -0.04 12.63; Mo56 7.28 2.55 12.59; Mo59 10.93 -0.01 12.58; Mo60 10.03 2.50 12.55; W65 6.91 3.88 14.65; Cl69 8.17 1.66 14.81", "the saddle": "Mo55 8.20 -0.10 12.60; Mo56 7.33 2.49 12.66; Mo59 10.96 -0.02 12.59; Mo60 10.06 2.48 12.54; W65 6.87 3.85 14.58; Cl69 8.78 1.41 14.55", "the path's end": "Mo55 8.17 -0.04 12.66; Mo56 7.28 2.48 12.51; Mo59 10.97 -0.04 12.61; Mo60 9.95 2.52 12.62; W65 7.05 3.65 14.54; Cl69 9.73 0.74 14.58"}, "notes_on_the_results": {"doubts": ["The prepared surface is metastable. In r²SCAN+rVV10 the step before also gave a product 0.21 eV lower, in which a further proton or ligand had moved.", "By the path's end, W65–Cl70 parted too. The equation doesn't show that, and the energies include it."]}, "run_times": ["search for the lowest product with the learned potential PET-MAD and D3(BJ), 2 runs (70 atoms): 150 to 190 s each on 16 vCPUs (AMD EPYC, Intel Xeon).", "first guesses at the step's saddles with the learned potential PET-MAD and D3(BJ), 2 runs (70 atoms): 175 to 258 s each on 16 vCPUs (AMD EPYC).", "relaxations with a learned potential, and not DFT, 2 runs (70 atoms): 14 to 26 s each on one shared H100.", "checks of the proposed structures with the learned potential PET-MAD and D3(BJ), 3 runs (70 atoms): 17 to 50 s each on 8 vCPUs (AMD EPYC, Intel Xeon).", "r²SCAN+rVV10 relaxation in our DFT code, with the learned potential PET-MAD choosing the steps, 5 runs (64 to 70 atoms): 86 to 680 s each on 16 vCPUs (AMD EPYC).", "r²SCAN+rVV10 single point in our DFT code, with a search for lower electronic states, 8 runs (64 to 70 atoms): 459 to 808 s each on 16 vCPUs (AMD EPYC).", "r²SCAN+rVV10 relaxation of a molecule in our DFT code, with the learned potential PET-MAD choosing the steps (6 atoms): 114 s on 8 vCPUs (AMD EPYC).", "r²SCAN+rVV10 single point of a molecule in our DFT code, with a search for lower electronic states (6 atoms): 55 s on 8 vCPUs (AMD EPYC).", "r²SCAN+rVV10 relaxation in our DFT code, with the learned potential PET-MAD choosing the steps, 4 runs (70 atoms): 380 to 921 s each on 32 vCPUs (AMD EPYC, Intel Xeon).", "r²SCAN+rVV10 single point in our DFT code, with a search for lower electronic states, 4 runs (70 atoms): 225 to 280 s each on 32 vCPUs (AMD EPYC).", "search for the step's paths with the learned potential PET-MAD and D3(BJ) (70 atoms): 1,229 s on 16 vCPUs (AMD EPYC).", "searches for saddles and their ends with a learned potential, and not DFT, 3 runs (70 atoms): 9 to 30 s each on one shared H100.", "turning groups about their bonds, with no energies: 2 s on 4 vCPUs (AMD EPYC).", "r²SCAN+rVV10 search for saddles and their ends in our DFT code, with the learned potential PET-MAD choosing the steps (70 atoms): 3,912 s on 16 vCPUs (AMD EPYC).", "rev-vdW-DF2 single point in our DFT code, with a search for lower electronic states, 2 runs (70 atoms): 243 to 254 s each on 16 vCPUs (AMD EPYC).", "RPBE single point in our DFT code, with a search for lower electronic states, 2 runs (70 atoms): 225 to 233 s each on 16 vCPUs (AMD EPYC).", "rev-vdW-DF2 single points on 2 structures in our DFT code, with a search for lower electronic states (70 atoms): 512 s on 16 vCPUs (AMD EPYC).", "RPBE single points on 2 structures in our DFT code, with a search for lower electronic states (70 atoms): 542 s on 16 vCPUs (AMD EPYC).", "r²SCAN+rVV10 force constants by finite differences in our DFT code, 3 runs (70 atoms): 1,036 to 1,886 s each on 16 vCPUs (AMD EPYC)."]}